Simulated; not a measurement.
{"formula": "Nb5Ru6Ge", "space_group": "Immm", "property": "electric field gradients and quadrupole couplings", "method": {"name": "r²SCAN", "program": "dft", "known_error": "In our tests on 74 crystals, 83 quadrupole couplings of various elements lay typically 10% from the measured ones, and within 25% four times in five, though small ones can be far off."}, "notes": ["The gradients are for atoms at rest. Vzz is the tensor's principal value of largest size. A coupling is the size of eQVzz/h, for the isotope's tabulated quadrupole moment Q (Stone, IAEA, INDC(NDS)-0833, 2021). A site's number counts its element's sites in the structure's order."], "caution": "Some of these results are doubtful; see the notes after them.", "values": {"sites": {"Nb1": {"Vzz_1e21_V_per_m2": 5.79, "asymmetry": 0.56, "Vzz_axis": "along b", "isotope": "93Nb", "quadrupole_coupling_size_MHz": 44.8, "highest_NQR_line_MHz": 7.27}, "Nb2": {"Vzz_1e21_V_per_m2": -3.74, "asymmetry": 0.09, "Vzz_axis": "along b", "isotope": "93Nb", "quadrupole_coupling_size_MHz": 28.9, "highest_NQR_line_MHz": 4.82}, "Nb3": {"Vzz_1e21_V_per_m2": 1.77, "asymmetry": 0.12, "Vzz_axis": "along a", "isotope": "93Nb", "quadrupole_coupling_size_MHz": 13.7, "highest_NQR_line_MHz": 2.28}, "Ru1": {"Vzz_1e21_V_per_m2": -2.62, "asymmetry": 0.05, "isotope": "101Ru", "quadrupole_coupling_size_MHz": 29.1, "highest_NQR_line_MHz": 8.73}, "Ru2": {"Vzz_1e21_V_per_m2": 4.71, "asymmetry": 0.01, "isotope": "101Ru", "quadrupole_coupling_size_MHz": 52.4, "highest_NQR_line_MHz": 15.7}, "Ge": {"Vzz_1e21_V_per_m2": -2.01, "asymmetry": 0.31, "isotope": "73Ge", "quadrupole_coupling_size_MHz": 9.54, "highest_NQR_line_MHz": 1.58}}}, "structure": {"cell": {"a": 4.29, "b": 6.738, "c": 12.752}, "sites": [["Nb", "2a", 0, 0, 0], ["Nb", "4i", 0, 0, 0.3261], ["Nb", "4j", 0.5, 0, 0.1474], ["Ru", "4h", 0, 0.2197, 0.5], ["Ru", "8l", 0, 0.2686, 0.1677], ["Ge", "2d", 0.5, 0, 0.5]], "relaxed_in": "r²SCAN", "starting_structure": "a calculated one from the Alexandria database"}, "ground_state": {"method": "r²SCAN", "program": "dft", "energy_above_hull_meV_per_atom": 24, "magnetic_order": "none"}, "notes_on_the_results": {"notes": ["By Löwdin's projections, Nb1's d orbitals hold 4.24 electrons, and dxy + dx²−y² − (dxz + dyz)/2 − dz² is +0.36, with z along the axis of Vzz; Nb2's d orbitals hold 4.11 electrons, and dxy + dx²−y² − (dxz + dyz)/2 − dz² is −0.10, with z along the axis of Vzz; Nb3's d orbitals hold 4.11 electrons, and dxy + dx²−y² − (dxz + dyz)/2 − dz² is +0.02, with z along the axis of Vzz. These counts move charge from anions to cations, so they compare only between sites with like neighbours, and to about 0.03 electron. A positive imbalance makes Vzz more positive, but uneven p orbitals, which aren't counted, often outweigh it.", "At Ru1, Ru2 and Ge, a coarser mesh of k-points may change the gradient by up to a quarter, or by 0.04 × 10²¹ V/m² where it is small."]}, "run_times": {"this_property": ["r²SCAN single point with electric field gradients (12 atoms, 1,080 k-points): 16 s on 16 vCPUs (AMD EPYC).", "r²SCAN single point with electric field gradients (12 atoms, 480 k-points): 30 s on 4 vCPUs (AMD EPYC).", "r²SCAN single point (12 atoms, 480 k-points): 52 s on 4 vCPUs (AMD EPYC).", "Together these used 9.7 vCPU-minutes."]}}